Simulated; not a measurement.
{"formula": "LiAgHg2Br6", "space_group": "R-3", "property": "band gap", "method": {"name": "HSE06, without phonons or spin–orbit coupling, but for the values that name the coupling", "program": "dft", "known_error": "In our tests on 80 compounds of Cu or Ag, HSE06 missed the measured gap by 0.35 eV on average, and was usually too narrow."}, "notes": ["The change that spin–orbit coupling makes to the gap is from HSE06 made self-consistent with it."], "values": {"band_gap_eV": 2.46, "gap_type": "direct", "valence_top_at": "Γ", "conduction_bottom_at": "Γ", "least_direct_gap_eV": 2.46, "band_gap_with_spin_orbit_eV": 2.42, "least_direct_gap_with_spin_orbit_eV": 2.42}, "structure": {"cell": {"a": 7.097, "c": 18.853}, "sites": [["Li", "3a", 0, 0, 0], ["Ag", "3b", 0, 0, 0.5], ["Hg", "6c", 0, 0, 0.2521], ["Br", "18f", 0.0113, 0.368, 0.7488]], "relaxed_in": "r²SCAN+rVV10", "starting_structure": "a calculated one from the Alexandria database"}, "ground_state": {"method": "r²SCAN+rVV10", "program": "dft", "energy_above_hull_meV_per_atom": 30, "band_gap_eV": 1.59, "band_gap_with_spin_orbit_eV": 1.57, "magnetic_order": "none"}, "run_times": {"this_property": ["HSE06 single point with band energies (10 atoms, 50 k-points, bands at 2 k-points): 19 s on 16 vCPUs (Intel Xeon).", "HSE06 single point (10 atoms, 16 k-points): 15 s on 16 vCPUs (Intel Xeon).", "HSE06+SOC single point (10 atoms, 16 k-points): 51 s on 16 vCPUs (Intel Xeon).", "Together these used 23 vCPU-minutes."]}}